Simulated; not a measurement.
{"formula": "Rb3PaU2As6", "space_group": "C2/m", "property": "relaxed structure and formation energy", "method": {"name": "r²SCAN+rVV10", "program": "dft", "known_error": "On compounds of Pa to Cm in our tests, with or without rVV10, it missed over 50 measured formation enthalpies by 0.07 to 0.08 eV per atom and 147 volumes by 2.2% on average. Its competing phases and elements may have used any of our builds. Put on one zero, their energies agreed within 0.13 meV per atom in nine of ten, but about one magnetic run in fifty ended in another state."}, "notes": ["A learned potential took the relaxation's first steps, and DFT finished it. No distortion of lower symmetry was looked for, except any that an order of spins or orbitals brings, so the crystal may be unstable against one.", "The values with spin–orbit coupling rest on a further run, with no atom moved and the spins started along c. All the others leave it out. With Pa to Cm we haven't tested the coupling's effect on the formation energy against measurement, and it can differ much between functionals and between programs.", "The hull is built from a list of measured and predicted phases of these elements, in the same method. Most of those were relaxed by a learned potential and then loosely by DFT, which in a few left the potential's cell as it was.", "In our tests the cohesive energies of Th to Cm missed by up to 1 eV per atom.", "A label such as Rb1 counts that element's sites, in the structure's order.", "Our list of phases has no other structure of this formula, so none was compared.", "Few compounds of Pa have been made, so a missing competing phase is likelier than usual.", "A partly filled 5f shell has several states in r²SCAN, and a calculation can end in one that is up to 0.1 eV per atom above the lowest, with another gap and another ranking of the magnetic orders.", "The moments on uranium are the spins alone, without the orbital moment, which opposes the spin and is usually as large or larger. The real moments on uranium, and their order, may be quite different, or they may vanish.", "Protactinium and uranium have no stable isotopes, so this crystal is radioactive.", "With spin–orbit coupling a gap in r²SCAN+rVV10 is usually too narrow, so it needn't be nearer the real one than the gap without.", "r²SCAN+rVV10 can choose the wrong magnetic order, or give one to a crystal that really has none."], "caution": "Some of these results are doubtful; see the notes after them.", "structure": {"cell": {"a": 7.385, "b": 12.792, "c": 8.232, "beta": 107.4}, "sites": [["Rb", "2a", 0, 0, 0], ["Rb", "4g", 0, 0.3335, 0], ["Pa", "2d", 0, 0.5, 0.5], ["U", "4h", 0, 0.1667, 0.5], ["As", "4i", 0.2251, 0, 0.68], ["As", "8j", 0.2274, 0.3326, 0.68]], "relaxed_in": "r²SCAN+rVV10", "before_relaxation": {"source": "a calculated one from the Alexandria database", "space_group": "C2/m", "cell": {"a": 7.439, "b": 12.884, "c": 8.318, "beta": 107.34}, "sites": [["Rb", "2a", 0, 0, 0], ["Rb", "4g", 0, 0.3337, 0], ["Pa", "2d", 0, 0.5, 0.5], ["U", "4h", 0, 0.1667, 0.5], ["As", "4i", 0.2232, 0, 0.6764], ["As", "8j", 0.2267, 0.3322, 0.6765]]}}, "values": {"formation_energy_eV_per_atom": -0.867, "energy_above_hull_meV_per_atom": 32, "cohesive_energy_eV_per_atom": 4.18, "band_gap_eV": 0.87, "gap_is_direct": true, "least_direct_gap_eV": 0.87, "density_g_per_cm3": 6.32, "volume_Å3_per_atom": 30.92, "magnetic_order": "antiferromagnetic", "kind_of_order_is_decided_in_this_method": true, "net_moment_μB_per_formula_unit": 0.0, "formation_energy_with_spin_orbit_eV_per_atom": -0.889, "band_gap_with_spin_orbit_eV": 0.76, "dimensions_of_bonding": 3, "is_polar": false, "nearest_neighbours_Å": {"U–As": 2.83, "Pa–As": 2.85, "Rb–As": 3.51}, "neighbours": {"Rb1": "6 As (2 at 3.51 and 4 at 3.52 Å)", "Rb2": "6 As (2 at 3.51 and 4 at 3.52 Å)", "Pa": "6 As at 2.85 Å [PaAs₆ octahedron, angles 82 to 98°]", "U": "6 As at 2.83 Å [UAs₆ octahedron, angles 82 to 97°]", "As1": "2 U at 2.83 Å, 1 Pa at 2.85 Å and 3 Rb (1 at 3.51 and 2 at 3.52 Å)", "As2": "2 U at 2.83 Å, 1 Pa at 2.85 Å and 3 Rb (1 at 3.51 and 2 at 3.52 Å)"}, "lowest_mixture_of_other_formulas": [{"formula": "RbAs", "space_group": "P2_12_12_1", "share_of_atoms": 0.333, "formation_energy_eV_per_atom": -0.577, "structure_is_from": "the Materials Project"}, {"formula": "UAs", "space_group": "R-3m", "share_of_atoms": 0.333, "formation_energy_eV_per_atom": -1.139, "structure_is_from": "the Materials Project"}, {"formula": "RbPaAs2", "space_group": "R-3m", "share_of_atoms": 0.333, "formation_energy_eV_per_atom": -0.98, "structure_is_from": "Alexandria"}], "energy_above_that_mixture_meV_per_atom": 32}, "notes_on_the_results": {"notes": ["Through its 6 As, Pa shares edges with 6 U. Through its 6 As, U shares edges with 3 Pa and 3 U. That count leaves out Rb.", "The formation energy is relative to bcc Rb, tetragonal Pa, α-U and grey As.", "The band gap is direct, at the zone-boundary point k = (0.5, 0.5, −0.5). The conduction bands are as low at the zone-boundary point k = (0, 1, 0.5), to within 0.01 eV. Here k is in the reciprocal axes of the conventional cell.", "Spin–orbit coupling changes the gap by at most a third, and on average narrows the direct gaps by under a third of the least one, so the bands are taken not to be inverted by it.", "At its size, the gap in r²SCAN+rVV10 is typically 20 to 40% too narrow, by our tests, and can be under half the real one."]}, "run_times": {"relaxation_and_ground_state": ["The learned potential PET-OMat, first guess at the structure, which DFT may not use (12 atoms): 6 s on 4 vCPUs (AMD EPYC).", "r²SCAN+rVV10 single point, 7 runs (12 atoms): from 14 s (32 k-points, light settings) to 35 s (32 k-points, spin-polarised, light settings) on 4 vCPUs (Intel Xeon), summing to 3.2 min.", "r²SCAN+rVV10 single point, 15 runs (spin-polarised): from 10 s (12 atoms, 42 k-points, light settings) to 59 s (12 atoms, 5×5×5 k-mesh) on 16 vCPUs (Intel Xeon), summing to 6.9 min.", "r²SCAN+rVV10 relaxation, 3 runs (12 atoms, spin-polarised): from 98 s (108 k-points, 2 steps) to 4.1 min (63 k-points, 6 steps) on 16 vCPUs (Intel Xeon), summing to 8.4 min.", "r²SCAN+rVV10 single point with band energies, 4 runs (12 atoms, spin-polarised): from 22 s (32 k-points, bands at 10 k-points) to 1.8 min (5×5×5 k-mesh, bands at 137 k-points) on 16 vCPUs (Intel Xeon), summing to 5.0 min.", "r²SCAN+rVV10+SOC single point with band energies, 2 runs (12 atoms, 32 k-points): 66 s (bands at 10 k-points) and 96 s (with a search for the band edges over many further k-points) on 16 vCPUs (Intel Xeon).", "Together these used 6.4 vCPU-hours."]}}